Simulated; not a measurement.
{"formula": "Ca2AlTiSi2O9F", "space_group": "P1", "property": "dielectric response", "method": {"name": "r²SCAN perturbation theory, at 0 K", "program": "dft", "known_error": "In our tests against measurements, in r²SCAN, electronic permittivities under 5, in transition metals' compounds, were typically 10% off (4 crystals), and static ones under 20 were 4% off (85, mostly measured at room temperature)."}, "notes": ["The indices and the reflectance, at normal incidence, hold well below the gap and above the vibrations, and the polarisability is by Clausius and Mossotti's relation. A single permittivity is a mean over directions, and the single index and the reflectance follow from the mean electronic permittivity. The principal indices are listed lowest first, and the birefringence is their spread.", "Tensors have x along a and y in the plane of a and b, and a Born tensor is that of the atom at its site's listed position, with a row for each direction of the field. An element's sites are numbered in the structure's order.", "The listed frequencies are harmonic, at Γ and transverse, with each degenerate set given once. Stability away from Γ wasn't calculated.", "The static permittivity is for a cell that keeps its shape, so it leaves out any part from a piezoelectric strain.", "The remaining notes are on the crystal's structure and ground state.", "In a wide-gap oxide of Ti, V, Nb, Ta, Mo or W, the gap in r²SCAN is typically 0 to 15% below the measured edge of absorption, by our tests."], "caution": "The crystal's structure or ground state is in some doubt; see the notes after the results.", "values": {"static_permittivity": 11.9, "electronic_permittivity": 3.25, "ionic_permittivity": 8.63, "refractive_index": 1.8, "principal_refractive_indices": [1.756, 1.8, 1.848], "birefringence": 0.092, "reflectance_below_the_gap": 0.082, "electronic_polarisability_Å3_per_formula_unit": 18.3, "static_permittivity_tensor": [[10.4, 0.9, -1.7], [0.9, 11.4, -1.1], [-1.7, -1.1, 13.8]], "electronic_permittivity_tensor": [[3.18, -0.08, 0.06], [-0.08, 3.38, 0.07], [0.06, 0.07, 3.18]], "born_charges_e": [{"site": "Ca1", "mean": 2.41, "tensor": [[2.73, -0.15, 0.1], [0, 2.36, 0.15], [-0.1, 0.17, 2.13]]}, {"site": "Ca2", "mean": 2.45, "tensor": [[2.59, -0.03, 0.01], [0.03, 2.37, 0.11], [0.12, 0.1, 2.38]]}, {"site": "Al", "mean": 3.37, "tensor": [[3.37, 0.23, -0.21], [0.08, 3.09, -0.04], [0.15, 0, 3.65]]}, {"site": "Ti", "mean": 4.6, "tensor": [[4.3, -0.1, -0.01], [-0.24, 5.14, 0.17], [0.43, 0.42, 4.37]]}, {"site": "Si1", "mean": 3.27, "tensor": [[3.02, -0.38, 0.5], [-0.31, 3.78, 0.27], [-0.09, -0.06, 3.02]]}, {"site": "Si2", "mean": 3.47, "tensor": [[3.07, -0.39, 0.22], [-0.28, 3.83, 0.15], [-0.15, -0.06, 3.51]]}, {"site": "O1", "mean": -1.96, "tensor": [[-2.3, -0.08, -0.49], [-0.16, -1.8, -0.31], [-0.32, -0.11, -1.76]]}, {"site": "O2", "mean": -1.98, "tensor": [[-2.2, -0.01, -0.45], [-0.1, -1.77, -0.3], [-0.58, -0.22, -1.97]]}, {"site": "O3", "mean": -2.07, "tensor": [[-2.21, 0.5, -0.49], [0.59, -2.41, 0.5], [-0.35, 0.39, -1.59]]}, {"site": "O4", "mean": -2.09, "tensor": [[-1.6, -0.18, -0.27], [-0.24, -3.16, -0.83], [-0.21, -0.62, -1.5]]}, {"site": "O5", "mean": -1.89, "tensor": [[-2.1, -0.01, 0.24], [0.03, -1.77, -0.09], [0.32, -0.04, -1.79]]}, {"site": "O6", "mean": -1.98, "tensor": [[-1.81, 0.06, 0.82], [0.06, -1.32, 0.37], [0.83, 0.34, -2.8]]}, {"site": "O7", "mean": -1.96, "tensor": [[-2.19, -0.02, 0.35], [-0.01, -1.71, -0.09], [0.51, -0.1, -1.99]]}, {"site": "O8", "mean": -2.17, "tensor": [[-1.51, 0.08, -0.18], [-0.09, -3.11, -1.07], [-0.29, -1.09, -1.89]]}, {"site": "O9", "mean": -2.11, "tensor": [[-1.92, 0.42, -0.54], [0.56, -2.47, 0.69], [-0.61, 0.6, -1.95]]}, {"site": "F", "mean": -1.37, "tensor": [[-1.24, 0.07, 0.38], [0.08, -1.07, 0.32], [0.33, 0.29, -1.81]]}], "infrared_active_frequencies_cm-1": [78, 99, 143, 166, 185, 201, 210, 240, 246, 279, 285, 294, 304, 308, 317, 332, 341, 346, 349, 362, 365, 372, 389, 394, 424, 435, 467, 482, 493, 513, 553, 557, 569, 572, 581, 614, 823, 846, 857, 870, 892, 907, 920, 942, 1003], "permittivity_that_each_adds": [0.08, 2.67, 0.01, 0.01, 0.07, 0.17, 0.05, 0.02, 0.39, 0.1, 0.26, 0.09, 0.06, 0.04, 0.13, 0.28, 0.87, 0.06, 0.26, 0.15, 0.09, 0.3, 0.01, 0.91, 0.01, 0.34, 0.07, 0.01, 0.12, 0.02, 0.01, 0.01, 0.03, 0.03, 0.0, 0.1, 0.25, 0.1, 0.08, 0.13, 0.06, 0.06, 0.03, 0.09, 0.0], "other_optical_frequencies_cm-1": [], "highest_polar_longitudinal_frequency_cm-1": 1029}, "structure": {"cell": {"a": 5.358, "b": 5.423, "c": 7.043, "alpha": 104.78, "beta": 104.12, "gamma": 105.8}, "sites": [["Ca", "1a", 0, 0, 0], ["Ca", "1a", 0.3387, 0.6746, 0.5297], ["Al", "1a", 0.6697, 0.3357, 0.7703], ["Ti", "1a", 0.6754, 0.3291, 0.2452], ["Si", "1a", 0.3473, 0.6474, 0.0104], ["Si", "1a", 0.9886, 0.0255, 0.5226], ["O", "1a", 0.0405, 0.5762, 0.8498], ["O", "1a", 0.2966, 0.0979, 0.6802], ["O", "1a", 0.3574, 0.4466, 0.1506], ["O", "1a", 0.4187, 0.9559, 0.1724], ["O", "1a", 0.5619, 0.6423, 0.8804], ["O", "1a", 0.7423, 0.2687, 0.0132], ["O", "1a", 0.772, 0.0322, 0.6495], ["O", "1a", 0.9148, 0.7136, 0.3686], ["O", "1a", 0.983, 0.2259, 0.3832], ["F", "1a", 0.5948, 0.4032, 0.5255]], "relaxed_in": "r²SCAN", "starting_structure": "a calculated one from the Materials Project"}, "ground_state": {"method": "r²SCAN", "program": "dft", "energy_above_hull_meV_per_atom": 0, "magnetic_order": "none"}, "notes_on_the_results": {"notes": ["Of the 8.63 that the ions add to the mean permittivity, 2.67 comes from the vibration at 99 cm⁻¹ (kinetic energy 74% Ca and 13% O), 0.91 from that at 394 cm⁻¹ (44% O and 43% Al) and 0.87 from that at 341 cm⁻¹ (49% O, 20% Ti and 18% Ca). The polar vibrations' mean frequency, weighted by what each adds and taken over inverse squares, is 163 cm⁻¹.", "The lowest optical vibration's kinetic energy is 76% Ca and 20% O, and the highest one's 71% O and 25% Si.", "The remaining notes are on the crystal's structure and ground state.", "Learned potentials relaxed some other structures of this formula and put them higher, and DFT didn't calculate them, so one may still be lower."]}, "run_times": {"this_property": ["r²SCAN DFPT Γ-point phonons, permittivity and Born charges with their ground state (16 atoms, 60 k-points, further k-points of its own for the field's response): 49 s on 16 vCPUs (AMD EPYC)."]}}